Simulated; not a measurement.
{"formula": "Bi3InS6", "space_group": "Cmc2_1", "property": "dielectric response", "method": {"name": "r²SCAN perturbation theory for the field, and r²SCAN+rVV10 finite displacements for the vibrations, at 0 K", "program": "dft", "known_error": "In our tests of r²SCAN on salts of Pb or Bi, without spin–orbit coupling, the static permittivity was typically 17% from the measured one and up to 68% (12 crystals), and the electronic permittivity was typically 26% too low where it was over 10 (6 crystals)."}, "notes": ["r²SCAN can greatly overstate the polar distortion of a salt of Pb or Bi, and the frequencies and the static permittivity may then be well off.", "The indices and the reflectance, at normal incidence, hold well below the gap and above the vibrations, and the polarisability is by Clausius and Mossotti's relation. A single permittivity is a mean over directions, and the single index and the reflectance follow from the mean electronic permittivity. The principal indices are listed lowest first, and the birefringence is their spread.", "Tensors have x along a and y in the plane of a and b, and a Born tensor is that of the atom at its site's listed position, with a row for each direction of the field. An element's sites are numbered in the structure's order.", "The listed frequencies are harmonic, at Γ and transverse, with each degenerate set given once. Stability away from Γ wasn't calculated.", "The static permittivity is for a cell that keeps its shape, so it leaves out any part from a piezoelectric strain.", "The remaining notes are on the crystal's structure and ground state.", "Without spin–orbit coupling, the gap in r²SCAN+rVV10 of a compound of Pb, Bi or Po can be far wider than the real one, as it is in PbTe and Bi₂Te₃.", "With spin–orbit coupling a gap in r²SCAN+rVV10 is usually too narrow, so it needn't be nearer the real one than the gap without."], "values": {"static_permittivity": 88.8, "electronic_permittivity": 11.2, "ionic_permittivity": 77.6, "refractive_index": 3.35, "principal_refractive_indices": [3.294, 3.363, 3.383], "birefringence": 0.089, "reflectance_below_the_gap": 0.292, "electronic_polarisability_Å3_per_formula_unit": 46.5, "static_permittivity_tensor": [[126, 0, 0], [0, 84.7, 0], [0, 0, 55.9]], "electronic_permittivity_tensor": [[11.4, 0, 0], [0, 10.9, 0], [0, 0, 11.3]], "born_charges_e": [{"site": "Bi1", "mean": 5.43, "tensor": [[6.29, 0, 0], [0, 5.0, -0.3], [0, -0.54, 5.01]]}, {"site": "Bi2", "mean": 5.92, "tensor": [[6.42, 0.53, 0.36], [0.4, 5.76, -0.29], [0.63, -0.1, 5.57]]}, {"site": "In", "mean": 2.9, "tensor": [[2.31, 0, 0], [0, 2.44, -0.2], [0, 0.12, 3.94]]}, {"site": "S1", "mean": -3.11, "tensor": [[-2.9, 0, 0], [0, -2.98, -0.16], [0, 0.19, -3.45]]}, {"site": "S2", "mean": -3.65, "tensor": [[-4.25, 0, 0], [0, -3.38, 1.18], [0, 0.98, -3.31]]}, {"site": "S3", "mean": -3.48, "tensor": [[-4.2, -0.18, -1.08], [-0.08, -2.54, -0.26], [-0.71, -0.24, -3.7]]}, {"site": "S4", "mean": -3.23, "tensor": [[-2.95, 0.52, 0.97], [0.45, -3.76, -0.99], [0.93, -0.78, -2.97]]}], "infrared_active_frequencies_cm-1": [25, 28, 35, 41, 53, 54, 60, 60, 75, 78, 82, 87, 100, 104, 114, 116, 121, 126, 130, 141, 146, 154, 159, 166, 169, 183, 190, 191, 196, 203, 211, 221, 229, 246, 249, 278, 290, 291, 296, 298, 309, 316, 335, 337], "permittivity_that_each_adds": [9.49, 14.5, 5.77, 0.97, 1.5, 7.14, 0.05, 12.2, 1.96, 0.34, 0.16, 2.47, 3.56, 0.0, 4.55, 0.02, 0.0, 2.22, 1.32, 0.98, 3.13, 0.29, 0.77, 2.74, 0.19, 0.17, 0.02, 0.01, 0.01, 0.04, 0.2, 0.0, 0.11, 0.01, 0.04, 0.15, 0.0, 0.0, 0.14, 0.22, 0.04, 0.0, 0.0, 0.11], "other_optical_frequencies_cm-1": [22, 33, 53, 68, 84, 147, 152, 162, 166, 208, 214, 280, 295], "highest_polar_longitudinal_frequency_cm-1": 348}, "structure": {"cell": {"a": 11.064, "b": 13.673, "c": 6.662}, "sites": [["Bi", "4a", 0, 0.0997, 0], ["Bi", "8b", 0.1879, 0.3968, 0.0693], ["In", "4a", 0, 0.3024, 0.6058], ["S", "4a", 0, 0.2775, 0.2459], ["S", "4a", 0, 0.4632, 0.7747], ["S", "8b", 0.1617, 0.03, 0.2828], ["S", "8b", 0.1707, 0.2299, 0.7981]], "relaxed_in": "r²SCAN+rVV10", "starting_structure": "a calculated one from the Alexandria database"}, "ground_state": {"method": "r²SCAN+rVV10", "program": "dft", "energy_above_hull_meV_per_atom": 61, "magnetic_order": "none"}, "notes_on_the_results": {"notes": ["Of the 77.6 that the ions add to the mean permittivity, 14.5 comes from the vibration at 28 cm⁻¹ (kinetic energy 90% Bi), 12.2 from that at 60 cm⁻¹ (73% Bi and 23% S) and 9.49 from that at 25 cm⁻¹ (93% Bi). The polar vibrations' mean frequency, weighted by what each adds and taken over inverse squares, is 41 cm⁻¹.", "The lowest optical vibration's kinetic energy is 95% Bi, and the highest one's 81% S and 19% In."]}, "run_times": {"this_property": ["r²SCAN+rVV10 finite-difference Γ-point phonons with their ground state (20 atoms, 32 k-points): 3.7 min on 16 vCPUs (Intel Xeon).", "r²SCAN DFPT permittivity and Born charges with their ground state (20 atoms, 32 k-points, further k-points of its own for the field's response): 59 s on 16 vCPUs (AMD EPYC).", "Together these used 74 vCPU-minutes."]}}